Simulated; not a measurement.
{"material": "amorphous SiO₂/largely crystalline HfO₂ with an oxide layer of 50% P and 50% Y", "family": "dipole layers between amorphous silica and largely crystalline hafnia", "design": {"dopant": "P", "codopant": "Y", "share": 50}, "added_cations_1e14_per_cm2": {"P": 3.63, "Y": 3.63}, "method": "Learned potentials made this structure. NEP89 quenched the two films, and PET-MAD relaxed them, and then, with every mass set to 25 u, melted the middle of the stack at 5000 K, held it at 3200 K for 4.5 ps, cooled it to 1400 K in 9 ps and then to 100 K, and relaxed it. r²SCAN at 500 eV (PAW, Γ point, dipole correction) then relaxed it for up to 12 steps, towards 0.12 eV/Å. Atoms tagged 0 stayed where the potentials put them, and those tagged 2 moved as one body. A threshold shift is the vacuum step of a blank, which is the same stack with a layer of HfO₂, less this stack's. In trials with P alone, no chain of bonds joined the silica to the hafnia in 3 of 16 cells. The shift of such a cell is that of two separate faces with the oxide between them, and not of a bonded gate stack.", "check_against_measurements": "This method missed its check: for six elements, differences between mean shifts were 0.32 V off, where 0.25 was allowed and predicting no change gives 0.44. That supports a large change's direction, and not its size. The other quantities are unchecked. No measured shift was compared for P. Measured with Y alone, in other stacks: −0.14 V for 0.1 nm of its oxide, and −0.22 V for 0.7 nm (Zheng et al., IEEE Transactions on Electron Devices, 2022).", "limits": "There is no silicon channel, gate metal or fixed charge, and the layer was put at the interface by hand. The potentials have no explicit long-range electrostatics. PET-MAD's energies favour large dipoles more than r²SCAN's do, so it probably exaggerates differences between layers. The slab's free faces can set its gap.", "note": "This is one small glass. Its step scatters by about 0.8 V from glass to glass, so only the mean of many is a prediction. A state's shares are as the DFT code divides it among the atoms, and another division would give other shares.", "caution": "Some of these results are doubtful; see the notes after them.", "zero_of_the_shifts": "The blank only adds HfO₂ to HfO₂, which should shift nothing, yet its vacuum step lies 0.26 ± 0.05 V from that of the stack with no layer, for an unknown cause. So the zero of these shifts is unsure by about that much, and those from the blank were mostly more negative than the measured ones.", "threshold_shift_of_all_cells_V": {"mean": -0.352, "standard_error": 0.103, "cells": 126, "mean_from_the_stack_with_no_layer": -0.091}, "r2SCAN": {"vacuum_step_hafnia_less_silica_eV": -1.712, "slab_gap_eV": 3.498, "highest_filled_state_shares": {"Si": 0.01, "O": 0.96, "Hf": 0.01, "Y": 0.01, "P": 0.01}, "lowest_empty_state_shares": {"Si": 0.0, "O": 0.4, "Hf": 0.6, "Y": 0.0, "P": 0.0}, "threshold_shift_V": 1.091, "largest_force_left_eV_per_angstrom": 0.089, "dopants": {"P": {"effective_coordination_number": 3.93, "oxygen_bond_angstrom": 1.538, "share_of_its_oxygens_on_Si": 0.19, "share_of_its_oxygens_on_Hf": 0.38}, "Y": {"effective_coordination_number": 5.05, "oxygen_bond_angstrom": 2.23, "share_of_its_oxygens_on_Si": 0.33, "share_of_its_oxygens_on_Hf": 0.33}}, "Si_O_Si_bridges": 43, "oxygens_on_one_Si": 10, "O_O_bonds": 0}, "structure_from_the_learned_potentials": {"cell_angstrom": [10.5, 10.5, 30.0], "elements": "Si O O Si Si O O O O Si O O O Si O Si O Si O O O O Si O Si Si Si Si O O Si O O O Si Si Si Si O O O O Si O O O Si O O O O O O O O Si O O O O O O O O O Si O Si O Si O Si O O O Hf O O Hf O Hf Hf Hf O O Hf Hf O Hf O O O Hf O Hf O O O O O Hf Hf O O Hf O Hf O O O O O O Hf Hf O O Hf O O O O O Hf O Hf O O O Hf O Hf O O O Hf Hf O O Hf O O O O Y O Y O O O P O O P O O Y O O P Y P O O O O O O", "tags": "011110101110101011011100011100110011010010000101001111111101111000100001212211212121211222211211112122212211112111122122121122222212211212112121111111111111111111111111", "positions_angstrom": [[6.169, 8.598, 8.547], [4.436, 10.455, 14.493], [9.781, 3.089, 9.863], [9.802, 9.962, 10.995], [7.682, 5.687, 11.675], [3.147, 6.063, 6.787], [3.38, 5.555, 10.553], [7.966, 6.501, 6.044], [5.548, 8.081, 9.944], [8.683, 9.568, 13.897], [0.168, 5.871, 17.566], [3.481, 0.656, 8.207], [6.249, 5.045, 11.224], [1.668, 5.991, 7.478], [4.713, 6.801, 12.158], [1.436, 3.488, 6.178], [0.361, 8.91, 19.206], [4.418, 1.196, 15.666], [7.749, 8.847, 8.738], [1.682, 6.983, 15.459], [5.073, 1.328, 10.219], [1.461, 7.273, 11.596], [9.06, 3.06, 6.524], [9.16, 4.525, 7.168], [2.323, 1.757, 8.395], [10.239, 3.863, 11.236], [4.657, 5.216, 11.48], [1.851, 6.122, 10.489], [2.502, 4.258, 5.165], [5.231, 5.897, 5.387], [8.672, 7.739, 9.496], [8.848, 4.599, 11.701], [0.892, 1.212, 8.916], [1.892, 6.64, 8.957], [4.642, 8.192, 11.256], [7.878, 5.834, 14.69], [6.396, 6.218, 6.531], [3.848, 10.335, 12.979], [6.425, 4.864, 7.468], [9.197, 1.808, 7.557], [7.618, 6.328, 13.188], [5.918, 7.503, 7.387], [6.14, 3.351, 6.892], [2.119, 2.193, 6.842], [5.834, 2.175, 7.961], [2.883, 2.603, 9.737], [3.899, 4.96, 5.815], [3.222, 8.756, 10.687], [10.445, 3.09, 5.584], [4.702, 3.563, 6.142], [2.564, 9.339, 13.102], [3.476, 1.22, 12.215], [0.749, 5.003, 10.673], [0.428, 3.05, 12.41], [9.968, 8.861, 14.515], [3.926, 2.236, 10.968], [4.311, 3.608, 11.768], [9.202, 0.577, 9.987], [7.493, 2.953, 6.009], [0.893, 10.025, 11.343], [7.931, 6.89, 10.643], [9.837, 8.546, 10.206], [8.9, 9.961, 12.318], [9.209, 6.753, 8.375], [0.376, 6.528, 6.557], [5.028, 0.92, 8.626], [5.039, 9.364, 12.35], [9.854, 1.72, 9.04], [5.696, 10.062, 8.126], [9.309, 6.097, 6.927], [1.32, 4.409, 7.538], [1.915, 8.828, 11.68], [7.359, 10.136, 23.017], [4.763, 0.381, 17.029], [2.105, 2.4, 24.783], [5.609, 3.772, 23.307], [4.031, 8.623, 19.052], [2.182, 8.495, 21.059], [3.861, 6.355, 24.41], [5.726, 4.127, 17.442], [2.109, 3.77, 23.31], [6.967, 3.208, 16.287], [9.108, 9.022, 23.31], [5.574, 8.762, 21.26], [5.612, 5.21, 24.834], [7.494, 2.393, 20.61], [5.515, 10.078, 18.652], [7.358, 7.61, 22.826], [0.361, 6.357, 24.41], [0.356, 7.609, 22.826], [9.109, 7.652, 24.783], [5.784, 6.202, 20.793], [0.233, 7.61, 20.708], [5.611, 10.46, 24.833], [3.637, 2.242, 20.63], [7.151, 8.977, 19.288], [1.967, 9.657, 17.301], [9.238, 3.706, 21.148], [2.106, 7.65, 24.785], [9.597, 10.354, 16.979], [2.108, 9.021, 23.311], [7.361, 6.357, 24.409], [3.854, 7.609, 22.827], [7.487, 3.995, 19.431], [0.359, 1.108, 24.408], [0.359, 10.135, 23.02], [0.388, 2.394, 20.705], [5.507, 3.244, 20.968], [3.061, 1.947, 15.44], [6.968, 6.666, 15.81], [0.355, 2.358, 22.824], [0.437, 3.524, 19.014], [4.13, 0.523, 19.788], [2.135, 4.85, 18.672], [7.269, 7.589, 20.692], [9.109, 10.46, 24.833], [3.852, 2.358, 22.824], [9.373, 4.856, 19.263], [0.361, 4.886, 23.02], [2.11, 10.459, 24.834], [2.091, 3.475, 21.244], [5.606, 2.402, 24.779], [3.662, 5.907, 19.502], [5.442, 4.732, 19.266], [2.112, 5.209, 24.835], [3.859, 1.108, 24.408], [9.106, 2.402, 24.779], [3.859, 4.885, 23.02], [5.607, 7.651, 24.781], [9.109, 3.772, 23.308], [6.852, 1.063, 19.279], [7.36, 1.108, 24.406], [3.858, 10.134, 23.02], [9.052, 8.82, 21.206], [2.797, 5.274, 16.878], [5.608, 9.022, 23.309], [4.069, 7.486, 20.711], [7.354, 2.361, 22.823], [3.64, 3.451, 19.063], [2.308, 9.801, 19.137], [9.11, 5.21, 24.833], [8.949, 6.475, 20.312], [7.36, 4.887, 23.018], [1.737, 1.05, 20.145], [1.491, 2.937, 14.345], [2.613, 4.87, 14.397], [5.429, 8.363, 14.825], [6.174, 8.584, 16.992], [9.424, 6.02, 15.273], [8.462, 0.499, 14.763], [9.391, 0.973, 15.925], [6.725, 6.52, 18.395], [0.302, 4.017, 15.856], [9.959, 5.086, 16.428], [0.195, 1.422, 15.354], [0.93, 5.914, 19.965], [8.942, 10.092, 19.099], [7.284, 8.835, 14.081], [9.231, 1.244, 20.46], [7.181, 7.418, 17.233], [0.355, 8.425, 16.397], [2.81, 5.958, 15.446], [7.465, 4.306, 14.756], [8.556, 2.015, 16.701], [8.709, 4.598, 17.228], [5.749, 2.049, 15.349], [8.63, 7.82, 17.353], [4.151, 6.671, 15.25]]}, "structure_after_r2SCAN": {"cell_angstrom": [10.5, 10.5, 30.0], "elements": "Si O O Si Si O O O O Si O O O Si O Si O Si O O O O Si O Si Si Si Si O O Si O O O Si Si Si Si O O O O Si O O O Si O O O O O O O O Si O O O O O O O O O Si O Si O Si O Si O O O Hf O O Hf O Hf Hf Hf O O Hf Hf O Hf O O O Hf O Hf O O O O O Hf Hf O O Hf O Hf O O O O O O Hf Hf O O Hf O O O O O Hf O Hf O O O Hf O Hf O O O Hf Hf O O Hf O O O O Y O Y O O O P O O P O O Y O O P Y P O O O O O O", "tags": "011110101110101011011100011100110011010010000101001111111101111000100001212211212121211222211211112122212211112111122122121122222212211212112121111111111111111111111111", "positions_angstrom": [[6.169, 8.598, 8.547], [4.482, 10.393, 14.414], [9.727, 3.12, 9.79], [9.796, 9.958, 10.955], [7.583, 5.679, 11.558], [3.147, 6.063, 6.787], [3.267, 5.503, 10.593], [7.966, 6.501, 6.044], [5.517, 8.048, 9.911], [8.71, 9.562, 13.807], [0.134, 5.876, 17.3], [3.481, 0.656, 8.207], [6.151, 5.087, 11.051], [1.668, 5.991, 7.478], [4.654, 6.803, 12.122], [1.436, 3.488, 6.178], [0.329, 8.76, 18.868], [4.47, 1.201, 15.489], [7.749, 8.847, 8.738], [1.676, 6.936, 15.241], [5.076, 1.324, 10.216], [1.418, 7.284, 11.597], [9.06, 3.06, 6.524], [9.16, 4.525, 7.168], [2.323, 1.757, 8.395], [10.142, 3.884, 11.169], [4.584, 5.205, 11.453], [1.768, 6.129, 10.486], [2.502, 4.258, 5.165], [5.231, 5.897, 5.387], [8.683, 7.752, 9.476], [8.732, 4.577, 11.648], [0.892, 1.212, 8.916], [1.892, 6.64, 8.957], [4.592, 8.179, 11.193], [7.809, 5.803, 14.514], [6.396, 6.218, 6.531], [3.841, 10.329, 12.927], [6.425, 4.864, 7.468], [9.197, 1.808, 7.557], [7.41, 6.33, 13.057], [5.918, 7.503, 7.387], [6.14, 3.351, 6.892], [2.119, 2.193, 6.842], [5.834, 2.175, 7.961], [2.892, 2.617, 9.72], [3.899, 4.96, 5.815], [3.174, 8.754, 10.643], [10.445, 3.09, 5.584], [4.702, 3.563, 6.142], [2.58, 9.312, 13.072], [3.442, 1.204, 12.167], [0.607, 5.072, 10.637], [0.359, 3.033, 12.291], [10.044, 8.894, 14.349], [3.926, 2.234, 10.949], [4.314, 3.592, 11.768], [9.198, 0.584, 9.972], [7.493, 2.953, 6.009], [0.873, 10.037, 11.358], [7.921, 6.912, 10.604], [9.872, 8.555, 10.148], [8.832, 9.933, 12.223], [9.209, 6.753, 8.375], [0.376, 6.528, 6.557], [5.028, 0.92, 8.626], [5.023, 9.351, 12.269], [9.854, 1.72, 9.04], [5.696, 10.062, 8.126], [9.309, 6.097, 6.927], [1.32, 4.409, 7.538], [1.885, 8.827, 11.668], [7.296, 10.014, 22.705], [4.75, 0.497, 16.916], [2.043, 2.278, 24.471], [5.547, 3.649, 22.995], [3.96, 8.523, 18.766], [2.11, 8.389, 20.773], [3.798, 6.233, 24.098], [5.685, 4.106, 17.139], [2.046, 3.648, 22.998], [6.999, 3.174, 16.079], [9.046, 8.9, 22.998], [5.506, 8.653, 20.95], [5.549, 5.088, 24.522], [7.438, 2.311, 20.314], [5.454, 9.995, 18.425], [7.295, 7.488, 22.514], [0.298, 6.235, 24.098], [0.294, 7.487, 22.514], [9.046, 7.529, 24.471], [5.695, 6.094, 20.518], [0.175, 7.496, 20.4], [5.548, 10.338, 24.521], [3.583, 2.144, 20.332], [7.096, 8.905, 19.026], [1.98, 9.626, 17.029], [9.192, 3.627, 20.839], [2.043, 7.528, 24.473], [9.645, 10.322, 16.808], [2.046, 8.899, 22.999], [7.298, 6.234, 24.097], [3.791, 7.487, 22.515], [7.432, 3.898, 19.117], [0.296, 0.985, 24.096], [0.296, 10.012, 22.708], [0.334, 2.3, 20.389], [5.45, 3.151, 20.68], [3.131, 1.967, 15.197], [6.876, 6.577, 15.638], [0.292, 2.236, 22.512], [0.378, 3.426, 18.695], [4.07, 0.385, 19.614], [2.078, 4.731, 18.38], [7.191, 7.467, 20.37], [9.046, 10.338, 24.521], [3.79, 2.236, 22.512], [9.331, 4.768, 18.985], [0.298, 4.764, 22.708], [2.047, 10.337, 24.522], [2.033, 3.382, 20.934], [5.544, 2.279, 24.467], [3.583, 5.817, 19.18], [5.371, 4.639, 18.967], [2.049, 5.086, 24.523], [3.797, 0.985, 24.096], [9.044, 2.279, 24.467], [3.797, 4.763, 22.708], [5.544, 7.529, 24.469], [9.047, 3.65, 22.996], [6.8, 0.968, 19.041], [7.297, 0.986, 24.094], [3.796, 10.012, 22.708], [9.006, 8.719, 20.894], [2.731, 5.128, 16.58], [5.546, 8.9, 22.997], [3.996, 7.378, 20.404], [7.292, 2.239, 22.511], [3.601, 3.346, 18.763], [2.255, 9.715, 18.868], [9.048, 5.088, 24.521], [8.888, 6.385, 20.018], [7.297, 4.765, 22.706], [1.676, 0.98, 19.808], [1.508, 2.904, 14.15], [2.593, 4.866, 14.088], [5.422, 8.226, 14.508], [6.063, 8.538, 16.746], [9.358, 6.074, 15.038], [8.514, 0.514, 14.63], [9.433, 0.972, 15.8], [6.656, 6.497, 18.186], [0.243, 4.06, 15.54], [9.922, 5.114, 16.154], [0.232, 1.453, 15.255], [0.852, 5.781, 19.694], [8.896, 9.995, 18.863], [7.346, 8.792, 14.06], [9.176, 1.159, 20.205], [7.092, 7.402, 17.01], [0.361, 8.371, 16.227], [2.785, 5.899, 15.191], [7.51, 4.246, 14.537], [8.574, 1.979, 16.6], [8.678, 4.601, 16.955], [5.819, 2.001, 15.116], [8.535, 7.82, 17.106], [4.145, 6.578, 15.071]]}, "notes_on_the_results": {"known_limit": "The melt's height was fixed by an assumed volume for each oxide, mostly near its crystal's, so the added thickness largely repeats that input, and says little about which volumes suit a glass. Also, the blank's own HfO₂ opens about two Si–O–Si bridges a cell, and leaves about four more oxygens on one Si, so a gain in bridges against the blank needn't mean that a layer makes any. "}, "run_times": ["melt and quench of 2 cells with the learned potential PET-MAD, 64 runs (168 atoms): 2,067 to 4,628 s each on 4 vCPUs (AMD EPYC, Intel Xeon).", "r²SCAN relaxation, 128 runs (168 atoms): 126 to 1,154 s each on 16 vCPUs (AMD EPYC, Intel Xeon).", "HSE06 single point, 4 runs (168 atoms): 426 to 1,003 s each on 16 vCPUs (AMD EPYC, Intel Xeon)."]}